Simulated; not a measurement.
{"formula": "SiC", "space_group": "P6_3mc", "property": "orbital make-up of the electronic states", "method": {"name": "r²SCAN, with Löwdin's projections of the states", "program": "our DFT code", "known_error": "In our tests on 61 crystals, our DFT code and VASP agreed within 0.05 eV on a centre and 1 point on a share nine times in ten, but another choice of orbitals often changes a share by 10 to 60% of itself, and typically moves a centre by 0.1 eV, or by 0.3 for an early metal's d and 0.7 for a metal's p."}, "notes": ["Our DFT code projects the states on free atoms' orbitals, made orthogonal by Löwdin's method, and our own script averages over energy, so counts and shares are approximate.", "A shell's centre is the mean energy of the middle 80% of its filled states, over all its element's atoms, and its marks are the means around their 10% and 90% points. Its count includes its share of the bonds, so a formally empty shell has one too.", "Energies are from the valence-band top, and states are counted down to −17 eV. A shell may have gaps between its marks, so its centre is a mean and needn't be a level. Weight in a distant band can pull a mark far out, and the centre too.", "The shares of the highest filled and the lowest empty state are means over any states that are degenerate with them. Those within 0.3 eV can differ, since a flatter band nearby can outweigh that state.", "The remaining notes are on the crystal's structure and ground state.", "The gap in r²SCAN is typically 20 to 30% too narrow, by our tests."], "caution": "Some of these results are doubtful; see the notes after them.", "values": {"filled_shells": {"Si 3p": {"electrons_per_atom": 2.0, "centre_eV": null, "lower_mark_eV": null, "upper_mark_eV": -1.7}, "C 2p": {"electrons_per_atom": 3.8, "centre_eV": -3.65, "lower_mark_eV": -7.7, "upper_mark_eV": -1.1}}, "shares_within_0.3_eV_of_the_valence_band_top_percent": {"C 2p": 88, "Si 3p": 8, "the rest": 4}, "shares_within_0.3_eV_of_the_conduction_band_bottom_percent": {"Si 3p": 50, "C 2p": 6, "the rest": 44}, "shares_of_the_highest_filled_state_percent": {"C 2p": 91, "Si 3p": 4, "the rest": 4}, "shares_of_the_lowest_empty_state_percent": {"Si 3p": 51, "C 2p": 4, "the rest": 45}}, "structure": {"cell": {"a": 3.079, "c": 20.137}, "sites": [["Si", "2a", 0, 0, 0], ["Si", "2b", "1/3", "2/3", 0.1249], ["Si", "2b", "1/3", "2/3", 0.3751], ["Si", "2b", "1/3", "2/3", 0.75], ["C", "2a", 0, 0, 0.0938], ["C", "2b", "1/3", "2/3", 0.2186], ["C", "2b", "1/3", "2/3", 0.4688], ["C", "2b", "1/3", "2/3", 0.844]], "relaxed_in": "r²SCAN", "starting_structure": "a measured one from the Crystallography Open Database"}, "ground_state": {"method": "r²SCAN", "program": "our DFT code", "energy_above_hull_meV_per_atom": 0, "magnetic_order": "none"}, "notes_on_the_results": {"notes": ["Part of Si 3p lies far down, among the s bands, which pull its lower mark down to −13.1 eV, and can pull its centre too, which comes out at −6.17 eV, so neither is given as a value.", "The rest of the states lies in shells that aren't named, such as most elements' outer s, or in no orbital, as between the atoms. At the conduction-band bottom it is so large that the named shells are a poor description.", "The remaining notes are on the crystal's structure and ground state.", "One structure of this formula that might lie lower, SiC (a second form in space group R3m, with 98 atoms in its primitive cell), went uncalculated, so the energy above the hull may be too low."]}, "run_times": {"this_property": ["Our DFT code, r²SCAN single point with density of states (16 atoms, 300 k-points, 1,323-point k-mesh for the density of states): 10 s on 16 vCPUs (AMD EPYC)."]}}